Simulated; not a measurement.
{"formula": "NpHS", "space_group": "P-6m2", "property": "Bader charges", "method": {"name": "r²SCAN, with Bader's analysis of the density", "program": "our DFT code", "known_error": "In our tests on over 100 crystals, our DFT code's and VASP's mean charges of an element differed by 0.01 e in the median, and by about 0.3 e at most, in perchlorates, where our DFT code's match a calculation with all the electrons."}, "notes": ["A Bader charge is not an oxidation state: in a salt it's usually smaller, and in an alloy it also counts how the atoms share the space.", "Our own script averages the atoms' charges, and gives any maximum of the density on a bond between two like atoms of a non-metal or metalloid to those atoms.", "The values leave out spin–orbit coupling.", "The remaining notes are on the crystal's structure and ground state.", "A partly filled 5f shell has several states in r²SCAN, and a calculation can end in one that is up to 0.1 eV per atom above the lowest, with another gap and another ranking of the magnetic orders.", "The ground state's moments on neptunium are the spins alone, without the orbital moments that spin–orbit coupling brings. The real moments on neptunium, and their order, may be quite different, or they may vanish.", "r²SCAN puts the filled 5f levels of neptunium too high and the empty ones too low, so the real gap may be much wider than r²SCAN's.", "With spin–orbit coupling a gap in r²SCAN is usually too narrow, so it needn't be nearer the real one than the gap without.", "r²SCAN can choose the wrong magnetic order, or give one to a crystal that really has none."], "caution": "The crystal's structure or ground state is in some doubt; see the notes after the results.", "structure": {"cell": {"a": 3.871, "c": 3.837}, "sites": [["Np", "1a", 0, 0, 0], ["H", "1c", "1/3", "2/3", 0], ["S", "1f", "2/3", "1/3", 0.5]], "relaxed_in": "r²SCAN", "starting_structure": "a calculated one, made by putting other elements into a structure from the Materials Project or the Crystallography Open Database and relaxing it with the learned potential PET-OMat"}, "values": {"mean_charges_e": {"Np": 1.81, "H": -0.57, "S": -1.24}, "mean_basin_volumes_Å3": {"Np": 19.3, "H": 6.8, "S": 23.7}}, "ground_state": {"method": "r²SCAN", "program": "our DFT code", "energy_above_hull_meV_per_atom": 0, "magnetic_order": "antiferromagnetic", "kind_of_order_is_decided_in_this_method": false}, "notes_on_the_results": {"notes": ["The remaining notes are on the crystal's structure and ground state.", "In its magnetic order, a distortion strains the crystal by up to 0.2% and shifts atoms by up to 0.03 Å, which is averaged out in the structure that is given.", "Its orders lie further apart than couplings of spins could put them, mostly by their fillings of the 5f orbitals, so the order is in doubt."]}, "run_times": {"this_property": ["Our DFT code, r²SCAN single point with Bader charges (12 atoms, 200 k-points, spin-polarised): 1.9 min on 4 vCPUs (Intel Xeon)."]}}